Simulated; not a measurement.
{"formula": "MgTe", "space_group": "P6_3/mmc", "property": "refractive index and optical absorption", "method": {"name": "r²SCAN+rVV10 by independent particles, moved to HSE06's gap, without excitons, local fields, phonons or spin–orbit coupling", "program": "dft", "known_error": "In our tests on 54 crystals with direct gaps over 1.2 eV, it missed the refractive index measured below the gap by 3% on average, while Abbe numbers were about a quarter too high, and absorption near the edge was often only half the measured."}, "notes": ["If p, d or f levels of Te form a band edge, spin–orbit coupling mixes them, which can brighten a weak or forbidden transition, though not one that parity forbids, and can shrink the spread between polarisations.", "The onsets share the error of HSE06's gap. In our tests on 150 semiconductors to which it gave 1 to 4 eV, HSE06 missed the measured gap by 0.3 eV on average, and was up to about 1 eV too narrow in ionic ones.", "The remaining notes are on the crystal's structure and ground state.", "A crystal with this formula and space group has been made, but this one began from another, predicted structure, and needn't have the same arrangement of atoms.", "The gap in r²SCAN+rVV10 is typically 20 to 30% too narrow, by our tests.", "With spin–orbit coupling a gap in r²SCAN+rVV10 is usually too narrow, so it needn't be nearer the real one than the gap without."], "caution": "Some of these results are doubtful; see the notes after them.", "values": {"refractive_index_at_long_wavelengths": 2.8, "electronic_permittivity": 7.84, "refractive_index_at_589_nm": 3.08, "refractive_index_at_589_nm_by_polarisation": {"across c": 3.06, "along c": 3.12}, "birefringence_at_long_wavelengths": 0.029, "birefringence_at_589_nm": 0.059, "abbe_number": null, "onset_of_direct_absorption_at_1_per_μm_eV": 2.84, "onset_above_band_gap_eV": 1.28, "onset_of_direct_absorption_at_10_per_μm_eV": 3.07, "direct_absorption_at_589_nm_per_μm": 0, "efficiency_of_an_ideal_solar_cell_0.5_μm_thick_by_direct_absorption_percent": 4.5}, "structure": {"cell": {"a": 4.192, "c": 13.668}, "sites": [["Mg", "4f", "1/3", "2/3", 0.6247], ["Te", "2a", 0, 0, 0], ["Te", "2c", "1/3", "2/3", 0.25]], "relaxed_in": "r²SCAN+rVV10", "starting_structure": "a calculated one from the Open Quantum Materials Database"}, "ground_state": {"method": "r²SCAN+rVV10", "program": "dft", "energy_above_hull_meV_per_atom": 27, "magnetic_order": "none"}, "notes_on_the_results": {"notes": ["Every transition is moved up by 0.14 eV, which makes the least direct gap 2.17 eV, as in HSE06. The band gap in HSE06 is 1.56 eV, and without phonons nothing is absorbed between the two.", "The transition across r²SCAN+rVV10's least direct gap, at M, is forbidden or nearly so: its Kane energy 2|p|²/m is under 0.01 eV. The first transition at that point whose mean Kane energy is 1 eV or more lies 0.81 eV higher.", "Direct absorption that is under 1 per μm, but can still matter in a thick piece, begins at the least direct gap of 2.17 eV.", "Some polarisation reaches 1 per μm at 2.77 eV, and at 2.85 eV all of them do, a spread of 0.08 eV. By axis, it is first reached at 2.85 eV across c and 2.77 eV along c.", "Up to 9 eV, the mean ε₂, smoothed by 0.1 eV, has a peak of 18 at 4.8 eV.", "The mean index rises by 0.2879 from 656 to 486 nm, for an Abbe number of 7.2, which doesn't count, since the crystal absorbs at or near those wavelengths.", "Sunlight (AM1.5G) offers 27.0 mA/cm² above the band gap of 1.56 eV, of which a film 500 nm thick on a mirror, with no reflection at its front, absorbs 4.1 by direct transitions. With only the radiative loss of a perfect absorber with that gap, a film's efficiency would be 4.5%. With so indirect a gap a real film also absorbs with a phonon's help, as silicon does, and could be far more efficient.", "Spin–orbit coupling, which is left out, narrows the least direct gap by 0.14 eV, and may move the onsets by as much. The absorption at 589 nm could then be much stronger.", "The remaining notes are on the crystal's structure and ground state.", "The crystal lies 27 meV per atom above another structure of this formula, a measured one (COD 1538744) in space group P6_3mc."]}, "run_times": {"this_property": ["HSE06 single point with band energies (8 atoms, 98 k-points, bands at 2 k-points): 60 s on 16 vCPUs (Intel Xeon).", "r²SCAN+rVV10 single point with independent-particle optics (8 atoms, 98 k-points, 91 bands, k·p interpolation between the k-points): 54 s on 4 vCPUs (AMD EPYC).", "r²SCAN+rVV10 single point with independent-particle optics (8 atoms, 98 k-points, 1 k-point for the optics, 15 empty bands): 14 s on 4 vCPUs (AMD EPYC).", "Together these used 21 vCPU-minutes."]}}